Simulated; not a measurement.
{"formula": "La2MoO6", "space_group": "P2_1/c", "property": "Bader charges", "method": {"name": "r²SCAN, with Bader's analysis of the density", "program": "our DFT code", "known_error": "In our tests on over 100 crystals, our DFT code's and VASP's mean charges of an element differed by 0.01 e in the median, and by about 0.3 e at most, in perchlorates, where our DFT code's match a calculation with all the electrons."}, "notes": ["A Bader charge is not an oxidation state: in a salt it's usually smaller, and in an alloy it also counts how the atoms share the space.", "Our own script averages the atoms' charges, and gives any maximum of the density on a bond between two like atoms of a non-metal or metalloid to those atoms.", "The remaining notes are on the crystal's structure and ground state.", "The gap in r²SCAN is typically 20 to 30% too narrow, by our tests."], "caution": "The crystal's structure or ground state is in some doubt; see the notes after the results.", "structure": {"cell": {"a": 5.565, "b": 6.258, "c": 9.153, "beta": 122.11}, "sites": [["La", "4e", 0.2842, 0.0862, 0.7507], ["Mo", "2a", 0, 0, 0], ["O", "4e", 0.094, 0.059, 0.2286], ["O", "4e", 0.2082, 0.7357, 0.0747], ["O", "4e", 0.3372, 0.1481, 0.0482]], "relaxed_in": "r²SCAN", "starting_structure": "a calculated one from the Materials Project"}, "values": {"mean_charges_e": {"La": 2.21, "Mo": 2.83, "O": -1.21}, "mean_basin_volumes_Å3": {"La": 18.5, "Mo": 8.2, "O": 14.9}}, "ground_state": {"method": "r²SCAN", "program": "our DFT code", "energy_above_hull_meV_per_atom": 92, "magnetic_order": "none"}, "notes_on_the_results": {"notes": ["The remaining notes are on the crystal's structure and ground state.", "The crystal lies 92 meV per atom above another structure of this formula, one from the Materials Project in space group I4_1/acd."]}, "run_times": {"this_property": ["Our DFT code, r²SCAN single point with Bader charges (18 atoms, 140 k-points): 12 s on 16 vCPUs (AMD EPYC)."]}}